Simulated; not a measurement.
{"formula": "TiNiSn", "space_group": "F-43m", "property": "cell", "units": {"volume": "Å³ per atom", "a": "Å"}, "notes": ["A calculated cell leaves out zero-point and thermal expansion, unless its method names them.", "The starting structure is a calculated one from the Materials Project, with 3 atoms in the primitive cell.", "A method without structure_from relaxed the crystal itself. Its time sums all of its runs on this crystal, with any search of magnetic orders. A method with structure_from starts from that ground state, whose runs its time leaves out, and so does one with relaxed_again_from, which then relaxes the crystal by its own method. Runs on elements and free atoms, which many crystals share, are mostly left out too. Machines differ, so like runs' times can differ severalfold. K-points are counted before symmetry."], "calculated": {"learned potentials": [{"method": "MACE-MPA-0 (a learned potential that was trained on PBE), at its own relaxed structure and not DFT's", "program": "UPET 0.3.1; MACE 0.3.16; ASE 3.30", "calculation": "a look by learned potentials", "values": {"volume": 17.54}, "vCPU_hours": 0.51, "longest_run": "The learned potentials MACE-MPA-0, PET-MAD, PET-OMat and PET-OMATPES, relaxation in each (2 atoms): 41 s on 4 vCPUs (AMD EPYC)", "time_is_shared_with": ["PET-OMATPES", "PET-OMat"]}, {"method": "PET-OMat (a learned potential that was trained on PBE), at its own relaxed structure and not DFT's", "program": "UPET 0.3.1; MACE 0.3.16; ASE 3.30", "calculation": "a look by learned potentials", "values": {"volume": 17.51}, "vCPU_hours": 0.51, "longest_run": "The learned potentials MACE-MPA-0, PET-MAD, PET-OMat and PET-OMATPES, relaxation in each (2 atoms): 41 s on 4 vCPUs (AMD EPYC)", "time_is_shared_with": ["PET-OMATPES", "MACE-MPA-0"]}, {"method": "PET-OMATPES (a learned potential that was trained on r²SCAN), at its own relaxed structure and not DFT's", "program": "UPET 0.3.1; MACE 0.3.16; ASE 3.30", "calculation": "a look by learned potentials", "values": {"volume": 17.17}, "vCPU_hours": 0.51, "longest_run": "The learned potentials MACE-MPA-0, PET-MAD, PET-OMat and PET-OMATPES, relaxation in each (2 atoms): 41 s on 4 vCPUs (AMD EPYC)", "time_is_shared_with": ["PET-OMat", "MACE-MPA-0"]}], "the local density approximation": [{"method": "LDA", "program": "our DFT code", "values": {"volume": 16.35, "a": 5.811}, "vCPU_hours": 0.014, "longest_run": "Our DFT code, LDA relaxation (3 atoms, 7×7×7 k-mesh, 4 steps): 3 s on 4 vCPUs (AMD EPYC)"}], "GGAs": [{"method": "AM05", "program": "VASP 6.6.1", "values": {"volume": 16.79, "a": 5.863}}, {"method": "BLYP", "program": "our DFT code", "values": {"volume": 18.3, "a": 6.034}, "vCPU_hours": 0.014, "longest_run": "Our DFT code, BLYP relaxation (3 atoms, 7×7×7 k-mesh, 5 steps): 3 s on 4 vCPUs (AMD EPYC)"}, {"method": "PBE", "program": "VASP 6.6.1", "values": {"volume": 17.56, "a": 5.951}}, {"method": "PBE", "program": "our DFT code", "values": {"volume": 17.56, "a": 5.95}, "vCPU_hours": 0.019, "longest_run": "Our DFT code, PBE relaxation (3 atoms, 7×7×7 k-mesh, 4 steps): 5 s on 4 vCPUs (Intel Xeon)"}, {"method": "PBEsol", "program": "our DFT code", "values": {"volume": 16.86, "a": 5.87}, "vCPU_hours": 0.014, "longest_run": "Our DFT code, PBEsol relaxation (3 atoms, 7×7×7 k-mesh, 5 steps): 3 s on 4 vCPUs (AMD EPYC)"}, {"method": "PBEsol", "program": "VASP 6.6.1", "values": {"volume": 16.84, "a": 5.868}}, {"method": "revPBE", "program": "our DFT code", "values": {"volume": 17.88, "a": 5.986}, "vCPU_hours": 0.018, "longest_run": "Our DFT code, revPBE relaxation (3 atoms, 7×7×7 k-mesh, 5 steps): 4 s on 4 vCPUs (AMD EPYC)"}, {"method": "RPBE", "program": "our DFT code", "values": {"volume": 18.0, "a": 6}, "vCPU_hours": 0.019, "longest_run": "Our DFT code, RPBE relaxation (3 atoms, 7×7×7 k-mesh, 5 steps): 4 s on 4 vCPUs (AMD EPYC)"}, {"method": "PBEsol, at 300 K with vibrations, on the crystal relaxed again in that", "program": "Our DFT code; the learned potential PET-OMAD; the learned potential PET-MAD; the learned potential PET-OMat", "relaxed_again_from": "r²SCAN", "calculation": "quasi-harmonic phonons", "notes": ["Learned potentials only chose its wavevectors and screened its stability."], "values": {"volume": 17.01}, "details": {"volume": "and 16.86 without them"}, "vCPU_hours": 1.6, "longest_run": "Our DFT code, PBEsol single point (12 atoms, 280 k-points): 25 s on 16 vCPUs (AMD EPYC)"}], "GGAs with dispersion forces": [{"method": "BEEF-vdW", "program": "VASP 6.6.1", "values": {"volume": 17.77, "a": 5.974}}, {"method": "optB86b-vdW", "program": "VASP 6.6.1", "values": {"volume": 17.17, "a": 5.906}}, {"method": "optB88-vdW", "program": "VASP 6.6.1", "values": {"volume": 17.42, "a": 5.935}}, {"method": "PBE+D3", "program": "our DFT code", "values": {"volume": 16.94, "a": 5.88}, "vCPU_hours": 0.018, "longest_run": "Our DFT code, PBE+D3 relaxation (3 atoms, 7×7×7 k-mesh, 4 steps): 5 s on 4 vCPUs (Intel Xeon)"}, {"method": "rev-vdW-DF2", "program": "VASP 6.6.1", "values": {"volume": 17.23, "a": 5.914}}, {"method": "revPBE+D3", "program": "our DFT code", "values": {"volume": 16.69, "a": 5.851}, "vCPU_hours": 0.017, "longest_run": "Our DFT code, revPBE+D3 relaxation (3 atoms, 7×7×7 k-mesh, 5 steps): 3 s on 4 vCPUs (AMD EPYC)"}, {"method": "rVV10", "program": "VASP 6.6.1", "values": {"volume": 17.8, "a": 5.977}}, {"method": "vdW-DF-cx", "program": "VASP 6.6.1", "values": {"volume": 16.94, "a": 5.88}}, {"method": "vdW-DF2", "program": "VASP 6.6.1", "values": {"volume": 18.79, "a": 6.086}}, {"method": "vdW-DF3-opt2", "program": "VASP 6.6.1", "values": {"volume": 17.17, "a": 5.906}}], "meta-GGAs": [{"method": "LAK", "program": "VASP 6.6.1", "values": {"volume": 17.97, "a": 5.996}}, {"method": "MS2", "program": "VASP 6.6.1", "values": {"volume": 16.82, "a": 5.866}}, {"method": "OFR2", "program": "VASP 6.6.1", "values": {"volume": 16.94, "a": 5.88}}, {"method": "r²SCAN", "program": "our DFT code", "values": {"volume": 17.16, "a": 5.905}, "vCPU_hours": 0.053, "longest_run": "Our DFT code, r²SCAN single point (3 atoms, 6×6×6 k-mesh, spin-polarised): 13 s on 4 vCPUs (Intel Xeon)"}, {"method": "r²SCAN", "program": "VASP 6.6.1", "values": {"volume": 17.17, "a": 5.906}}, {"method": "r²SCAN", "program": "ABINIT 10.8.3", "values": {"volume": 17.25, "a": 5.915}}, {"method": "r²SCAN+D3", "program": "our DFT code", "values": {"volume": 16.89, "a": 5.874}, "vCPU_hours": 0.031, "longest_run": "Our DFT code, r²SCAN+D3 relaxation (3 atoms, 7×7×7 k-mesh, 5 steps): 6 s on 4 vCPUs (AMD EPYC)"}, {"method": "r²SCAN+D4", "program": "our DFT code", "values": {"volume": 17.03, "a": 5.89}, "vCPU_hours": 0.03, "longest_run": "Our DFT code, r²SCAN+D4 relaxation (3 atoms, 7×7×7 k-mesh, 4 steps): 5 s on 4 vCPUs (AMD EPYC)"}, {"method": "r²SCAN+rVV10", "program": "our DFT code", "values": {"volume": 17.0, "a": 5.887}, "vCPU_hours": 0.047, "longest_run": "Our DFT code, r²SCAN+rVV10 relaxation (3 atoms, 7×7×7 k-mesh, 4 steps): 8 s on 4 vCPUs (AMD EPYC)"}, {"method": "r²SCAN, at 300 K with vibrations", "program": "Our DFT code; the learned potential PET-OMAD; the learned potential PET-MAD; the learned potential PET-OMat", "structure_from": "r²SCAN", "calculation": "quasi-harmonic phonons", "notes": ["Learned potentials only chose its wavevectors and screened its stability."], "values": {"volume": 17.32}, "details": {"volume": "and 17.16 without them"}, "vCPU_hours": 3.3, "longest_run": "Our DFT code, r²SCAN single point (12 atoms, 280 k-points): 53 s on 16 vCPUs (AMD EPYC)"}], "hybrid functionals": [{"method": "B3LYP", "program": "our DFT code", "values": {"volume": 17.59, "a": 5.954}, "vCPU_hours": 0.44, "longest_run": "Our DFT code, B3LYP relaxation (3 atoms, 6×6×6 k-mesh, 4 steps): 22 s on 16 vCPUs (AMD EPYC)"}, {"method": "HSE06", "program": "our DFT code", "values": {"volume": 16.98, "a": 5.884}, "vCPU_hours": 0.43, "longest_run": "Our DFT code, HSE06 relaxation (3 atoms, 6×6×6 k-mesh, 4 steps): 24 s on 16 vCPUs (AMD EPYC)"}, {"method": "HSE06+D3", "program": "our DFT code", "values": {"volume": 16.23, "a": 5.797}, "vCPU_hours": 0.64, "longest_run": "Our DFT code, HSE06+D3 relaxation (3 atoms, 6×6×6 k-mesh, 5 steps): 70 s on 16 vCPUs (AMD EPYC)"}, {"method": "HSEsol", "program": "our DFT code", "values": {"volume": 16.53, "a": 5.832}, "vCPU_hours": 0.55, "longest_run": "Our DFT code, HSEsol relaxation (3 atoms, 6×6×6 k-mesh, 5 steps): 46 s on 16 vCPUs (AMD EPYC)"}, {"method": "PBE0", "program": "our DFT code", "values": {"volume": 16.95, "a": 5.881}, "vCPU_hours": 0.47, "longest_run": "Our DFT code, PBE0 relaxation (3 atoms, 6×6×6 k-mesh, 4 steps): 22 s on 16 vCPUs (AMD EPYC)"}, {"method": "r²SCAN0", "program": "our DFT code", "values": {"volume": 16.76, "a": 5.859}, "vCPU_hours": 0.78, "longest_run": "Our DFT code, r²SCAN0 relaxation (3 atoms, 6×6×6 k-mesh, 4 steps): 48 s on 16 vCPUs (AMD EPYC)"}, {"method": "r²SCANh", "program": "our DFT code", "values": {"volume": 16.98, "a": 5.885}, "vCPU_hours": 0.52, "longest_run": "Our DFT code, r²SCANh single point (3 atoms, 6×6×6 k-mesh, spin-polarised): 30 s on 16 vCPUs (AMD EPYC)"}]}, "without_a_value": [{"methods": ["PBE+U in our DFT code"], "why": "Our set-up doesn't run it: PBE+U's Hubbard U and elements' energies were fitted to oxides, and don't hold in an alloy."}, {"methods": ["SCAN in VASP"], "why": "Our set-up doesn't run it."}, {"methods": ["revTPSS in VASP"], "why": "Our set-up doesn't run it."}, {"methods": ["r²SCAN-L in VASP"], "why": "Our set-up doesn't run it."}, {"methods": ["AFQMC on the volume, on r²SCAN in our DFT code"], "why": "Our set-up doesn't run it: It takes no intermetallic compound of Ti, V, Zr or Nb with a metal of groups 8 to 10, since its walk, which has no constraint, lost its mean phase in all nine half-Heusler compounds of those that we tried."}]}